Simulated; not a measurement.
{"formula": "IrSb3", "space_group": "Im-3", "property": "relaxed structure and ground state", "method": {"name": "RPBE", "program": "dft", "in_general": "The crystal is relaxed with density functional theory in a plane-wave PAW code, using RPBE, a GGA functional, with spin. DFT starts from a learned potential's guess (PET-MAD or PET-OMat) where that lies near the starting structure, and from the starting structure too where the guess goes far. A few collinear magnetic orders are tried wherever a moment survives, and the relaxation keeps the starting symmetry unless such an order lowers it. All this is at 0 K, for perfectly ordered crystals, without zero-point energy, spin–orbit coupling, a Hubbard U or long-range dispersion forces."}, "structure": {"cell": {"a": 9.452}, "sites": [["Ir", "8c", 0.25, 0.25, 0.25], ["Sb", "24g", 0, 0.154, 0.34]], "relaxed_in": "RPBE", "starting_structure": "a measured one from the Crystallography Open Database", "before_relaxation": {"space_group": "Im-3", "cell": {"a": 9.249}, "sites": [["Ir", "8c", 0.25, 0.25, 0.25], ["Sb", "24g", 0, 0.157, 0.343]]}}, "values": {"volume_Å3_per_atom": 26.39, "density_g_per_cm3": 8.77, "formation_energy_eV_per_atom": -0.322, "band_gap_eV": 0.0, "magnetic_order": "none"}, "measured": ["Measured at an unlisted temperature: a = 9.249 Å (Kjekshus and Pedersen, Acta Crystallographica 14, 1065, 1961; COD 2310426). The relaxed volume is 6.7% larger. In the measured cell, the relaxed fractional coordinates put every atom within 0.04 Å of its measured place."], "notes_on_the_results": {"notes": ["Relaxed IrSb₃: space group Im-3, 16 atoms in the primitive cell, 26.39 Å³ per atom, 8.77 g/cm³", "Neighbours: Ir has 6 Sb at 2.67 Å [octahedron, angles 85 to 95°]. Sb has 2 Ir at 2.67 Å and 2 Sb at 2.91 and 3.02 Å.", "Formation energy: −0.322 eV per atom, from fcc Ir (space group Fm-3m) and rhombohedral Sb (space group R-3m).", "Magnetism: no moments survive from a start with parallel spins.", "Band gap (RPBE): none, or under 0.05 eV, as the valence and conduction bands touch or nearly do. They are at most 0.01 eV apart, and the search goes no further. The density of states at the Fermi level, averaged over about 0.1 eV, is under 0.02 per eV per atom."]}, "run_times": {"this_calculation": ["RPBE single point, 4 runs (16 atoms): from 6 s (3×3×3 k-mesh, spin-polarised) to 12 s (6×6×6 k-mesh) on 4 vCPUs (AMD EPYC), summing to 35 s.", "RPBE relaxation (16 atoms, 4×4×4 k-mesh, 5 steps): 11 s on 4 vCPUs (AMD EPYC).", "RPBE relaxation (16 atoms, 5×5×5 k-mesh, 2 steps): 5 s on 16 vCPUs (Intel Xeon).", "RPBE single point with band energies, 2 runs (16 atoms, 5×5×5 k-mesh): 8 s (bands at 2 k-points) and 16 s (bands at 35 k-points) on 4 vCPUs (AMD EPYC).", "RPBE single point with band energies (16 atoms, 5×5×5 k-mesh, bands at 133 k-points): 17 s on 16 vCPUs (AMD EPYC).", "Together these used 11 vCPU-minutes."]}}